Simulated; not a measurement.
{"formula": "NiGaGe", "space_group": "R-3m", "property": "relaxed structure and formation energy", "method": {"name": "r²SCAN", "program": "dft", "known_error": "On alloys and other crystals with few anions or none in our tests, it missed measured formation enthalpies by 0.05 eV per atom and volumes by 1.5% on average. Its competing phases and elements may have used any of our builds. Put on one zero, their energies agreed within 0.13 meV per atom in nine of ten, but about one magnetic run in fifty ended in another state."}, "notes": ["A learned potential took the relaxation's first steps, and DFT finished it. No distortion of lower symmetry was looked for, except any that an order of spins or orbitals brings, so the crystal may be unstable against one.", "The hull is built from a list of measured and predicted phases of these elements, in the same method. Most of those were relaxed by a learned potential and then loosely by DFT, which in a few left the potential's cell as it was.", "In our tests the cohesive energies of 22 transition metals missed by 0.4 eV per atom on average, and a compound carries its elements' errors in proportion.", "The states at the Fermi level are averaged over about 0.1 eV.", "The formation energy is relative to ferromagnetic fcc Ni, α-Ga and diamond Ge."], "caution": "Some of these results are doubtful; see the notes after them.", "structure": {"cell": {"a": 3.986, "c": 19.444}, "sites": [["Ni", "6c", 0, 0, 0.2466], ["Ga", "6c", 0, 0, 0.3731], ["Ge", "6c", 0, 0, 0.1217]], "relaxed_in": "r²SCAN", "before_relaxation": {"source": "a calculated one from the Alexandria database", "space_group": "R-3m", "cell": {"a": 4.034, "c": 19.884}, "sites": [["Ni", "6c", 0, 0, 0.2467], ["Ga", "6c", 0, 0, 0.3726], ["Ge", "6c", 0, 0, 0.1225]]}}, "values": {"formation_energy_eV_per_atom": -0.255, "energy_above_hull_meV_per_atom": 40, "cohesive_energy_eV_per_atom": 4.05, "band_gap_eV": 0.0, "states_at_fermi_level_per_eV_per_atom": 0.32, "unenhanced_sommerfeld_coefficient_mJ_per_K2_per_mol_of_atoms": 0.76, "density_g_per_cm3": 7.49, "volume_Å3_per_atom": 14.86, "magnetic_order": "none", "dimensions_of_bonding": 3, "is_polar": false, "nearest_neighbours_Å": {"Ni–Ge": 2.4, "Ni–Ga": 2.46}, "neighbours": {"Ni": "4 Ge (3 at 2.40 and 1 at 2.43 Å) and 4 Ga (1 at 2.46 and 3 at 2.48 Å)", "Ga": "4 Ni (1 at 2.46 and 3 at 2.48 Å), 3 Ga at 2.77 Å and 3 Ge at 2.80 Å", "Ge": "4 Ni (3 at 2.40 and 1 at 2.43 Å) and 3 Ga at 2.80 Å"}, "shortest_distances_of_other_pairs_Å": {"Ge–Ge": 2.89, "Ni–Ni": 3.87}, "lowest_mixture_of_other_formulas": [{"formula": "Ni2Ga3", "space_group": "P-3m1", "share_of_atoms": 0.556, "formation_energy_eV_per_atom": -0.426, "structure_is_from": "the Materials Project"}, {"formula": "NiGe", "space_group": "Pnma", "share_of_atoms": 0.222, "formation_energy_eV_per_atom": -0.263, "structure_is_from": "the Materials Project"}, {"formula": "Ge", "share_of_atoms": 0.222}], "energy_above_that_mixture_meV_per_atom": 40}, "notes_on_the_results": {"notes": ["Another structure of this formula, one from OQMD in space group F-43m, lies 10 meV per atom below the crystal. That structure has a formation energy of −0.266 eV per atom and 14.8 Å³ per atom, and is listed with 3 atoms in its primitive cell. On its own mesh of k-points, that structure's gap is zero in r²SCAN.", "No lower state came from starting with parallel spins."]}, "run_times": {"relaxation_and_ground_state": ["The learned potential PET-OMat, first guess at the structure, which DFT may not use (6 atoms): 8 s on 4 vCPUs (AMD EPYC).", "r²SCAN single point, 5 runs (6 atoms): from 7 s (392 k-points, light settings) to 13 s (1,323 k-points) on 4 vCPUs (AMD EPYC), summing to 49 s.", "r²SCAN relaxation (6 atoms, 500 k-points, 5 steps): 15 s on 4 vCPUs (AMD EPYC).", "r²SCAN single point with band energies (6 atoms, 500 k-points, bands at 266 k-points): 17 s on 4 vCPUs (AMD EPYC).", "Together these used 5.9 vCPU-minutes."]}}